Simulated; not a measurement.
{"formula": "KV2O4(IO3)3", "space_group": "Ima2", "property": "the band gap in LAK, TASK, mTASK or HLE17, semilocal stand-ins for a hybrid", "method": {"name": "a meta-GGA made for gaps, starting from the crystal as relaxed in r²SCAN", "program": "VASP 6.6.1", "settings": {"functional": "LAK"}, "run_in": "LAK", "in_general": "Each meta-GGA is self-consistent on the ground state's structure and magnetic order, without spin–orbit coupling. Against measured gaps, our mean signed errors for s–p semiconductors and for insulators over 4.5 eV were: TASK +0.1 and −0.5 eV, mTASK +0.4 and +0.5, LAK −0.2 and −2.4, HLE17 −0.3 and −1.7, and r²SCAN −0.6 and −2.5. All were low for oxides with empty d shells, and TASK averaged −0.7 in oxides and fluorides. VASP gives the levels, and our own scripts find the band edges. Any check in GPAW calls Libxc through a wrapper of our own for LAK and HLE17, and makes some of its PAW files afresh."}, "values": {"band_gap_in_LAK_in_eV": 1.93, "excess_of_the_least_direct_gap_over_the_band_gap_in_LAK_in_eV": 0}, "structure": {"cell": {"a": 13.806, "b": 10.267, "c": 8.093}, "sites": [["K", "4b", 0.25, 0.1064, 0.0047], ["V", "8c", 0.129, 0.017, 0.4594], ["I", "4b", 0.25, 0.7199, 0.2141], ["I", "8c", 0.0113, 0.2457, 0.2268], ["O", "4a", 0, 0, 0.5043], ["O", "4b", 0.25, 0.5191, 0.8795], ["O", "4b", 0.25, 0.6525, 0.4179], ["O", "8c", 0.0408, 0.1581, 0.9037], ["O", "8c", 0.1005, 0.11, 0.2551], ["O", "8c", 0.0973, 0.6597, 0.7982], ["O", "8c", 0.1496, 0.6175, 0.1309], ["O", "8c", 0.1531, 0.141, 0.5743]], "relaxed_in": "r²SCAN", "starting_structure": "a measured one from the Crystallography Open Database"}, "notes_on_the_results": {"notes": ["Band gap in LAK, by VASP, on the structure that r²SCAN gave: 1.93 eV, direct, at the zone-boundary point k = (1, 0, 0). Here k is in the reciprocal axes of the conventional cell.", "Band gap in r²SCAN itself, by our DFT code in the ground state: 1.85 eV, direct, at the zone-boundary point k = (1, 0, 0)."]}, "run_times": {"this_calculation": ["VASP, LAK ground state and band-edge search (38 atoms, 3×3×3 k-mesh): 34 min on 16 vCPUs (AMD EPYC)."]}}